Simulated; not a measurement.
{"formula": "WMoO6", "space_group": "Amm2", "property": "point defect", "of": {"defect": "Nb on W's site"}, "method": {"name": "HSE06 supercell at one k-point, with the atoms held where r²SCAN left them after a search in PBEsol, and corrected for its size", "program": "VASP 6.6.1, with our DFT code for the band gap and the permittivities, and pydefect 0.10.1 for the correction", "known_error": "Only two deep acceptors' levels were checked, which were 0.06 and 0.13 eV deeper than measured."}, "notes": ["Charges from +3 to −1 were calculated, in a supercell of 64 atoms whose images lie 10.7 Å apart. There, at one mean-value k-point, away from Γ, VASP relaxed 13 defect structures with PBEsol, and then, with r²SCAN, the best at each charge that the defect held. A relaxation stops, often at its first step in the second functional, once it is predicted to gain under 4 meV more in the first or 8 meV in the second, and that gain is counted. One that runs out of steps may have up to 50 meV left. The size correction (after Kumagai and Oba) uses a static permittivity of 9 to 176 by axis.", "Where Nb has a partly filled d or f shell, its levels are less sure, since its structures and spins are r²SCAN's, and a hybrid too can misplace such a shell.", "Only the nearest neighbours are listed, so longer bonds may be left out.", "In such a compound of Mo and W, HSE06's gap may be too wide as well as too narrow, and the levels' depths err with it.", "The remaining notes are on the crystal's structure and ground state.", "The gap in r²SCAN is typically 20 to 30% too narrow, by our tests."], "caution": "Some of these results are doubtful; see the notes after them.", "values": {"host_band_gap_eV": 2.73, "stable_charges": null, "transition_levels": [{"charges": "+2/-1", "above_valence_band_eV": null, "below_conduction_band_eV": null}]}, "structure": {"cell": {"a": 7.364, "b": 5.512, "c": 5.559}, "sites": [["W", "2a", 0, 0, 0], ["Mo", "2b", 0.5, 0, 0.1482], ["O", "4c", 0.2509, 0, 0.0693], ["O", "4d", 0, 0.2455, 0.7965], ["O", "4e", 0.5, 0.2443, 0.3425]], "relaxed_in": "r²SCAN", "starting_structure": "a calculated one from the Materials Project"}, "ground_state": {"method": "r²SCAN", "program": "our DFT code", "energy_above_hull_meV_per_atom": 7, "magnetic_order": "none"}, "notes_on_the_results": {"notes": ["VASP then ran HSE06 on five of the defect's structures and on the perfect cell, with the atoms held. Those are the states that were stable in r²SCAN or might become so, and the hybrid hasn't tested any other charge. The valence-band top is the perfect cell's highest level, moved by r²SCAN's step from its k-point to the true top, and the gap of 2.7 eV is HSE06's by our DFT code. These values leave out spin–orbit coupling, which narrows the ground state's gap by 0.07 eV.", "The study in r²SCAN has these doubts. The closed shell at a charge of +1 came out unstable beside a stable open one, from whose structure it wasn't started. So a lower form or spin of it may have been missed, and its energy and levels aren't settled. The hybrid ran only on its structures, so a level beside a charge of +1 isn't settled here either.", "As the Fermi level rises through the gap, the defect's charge seems to go from +2 to −1. (+2/−1) isn't settled, and came out 1.09 eV above the valence-band top and 1.64 eV below the conduction-band bottom. It takes more than one electron at once (negative U), and there the charge +1 lies 0.54 eV higher and 0 lies 0.52 eV higher.", "Counting from the valence-band top, the study from r²SCAN's energies, in the same gap, has (+2/−1) at 1.01 eV. Not all of that study's levels are settled.", "At a charge of −1, it has 6 O at 1.83 to 2.23 Å, where W had 6 O at 1.76 to 2.16 Å. At a charge of +2, with one unpaired electron and 90% of the atoms' spin on two O, it has 6 O at 1.85 to 2.22 Å, where W had 4 O at 1.76 to 1.89 Å, and lies 0.6 Å off the site, and one O atom has moved 1.4 Å off its site.", "At a charge of +2, HSE06 leaves a force of 1.5 eV/Å, net of any in the perfect cell, on an atom, so that state might gain up to some tenths of an eV by relaxing.", "Another form of this crystal is 4 meV per atom lower, so this one may be unstable to a distortion that this supercell can't hold."]}, "run_times": {"this_property": ["Our DFT code, r²SCAN single point (8 atoms, 72 k-points): 5 s on 4 vCPUs (AMD EPYC).", "Our DFT code, HSE06 single point with band energies (8 atoms, 72 k-points, bands at 2 k-points): 24 s on 16 vCPUs (AMD EPYC).", "Our DFT code, r²SCAN single point with band energies (8 atoms, 200 k-points, bands at 4 k-points): 11 s on 4 vCPUs (AMD EPYC).", "Our DFT code, r²SCAN DFPT Γ-point phonons, permittivity and Born charges with their ground state (8 atoms, 128 k-points, further k-points of its own for the field's response): 18 s on 16 vCPUs (AMD EPYC).", "Our DFT code, r²SCAN DFPT Γ-point phonons with their ground state (8 atoms, 512 k-points): 22 s on 16 vCPUs (AMD EPYC).", "pydefect, finite-size charge corrections, 25 runs: 2 to 4 s each on 4 vCPUs (AMD EPYC), summing to 82 s.", "Its runs, timed or not, include those on the perfect crystal, and the semilocal search for the defect's structures."]}}